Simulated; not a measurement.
{"material": "amorphous SiO₂/largely crystalline HfO₂ with an oxide layer of 75% Tc and 25% Nb", "family": "dipole layers between amorphous silica and largely crystalline hafnia", "design": {"dopant": "Nb", "codopant": "Tc", "share": 75}, "added_cations_1e14_per_cm2": {"Nb": 1.81, "Tc": 5.44}, "method": "Learned potentials made this structure. NEP89 quenched the two films, and PET-MAD relaxed them, and then, with every mass set to 25 u, melted the middle of the stack at 5000 K, held it at 3200 K for 4.5 ps, cooled it to 1400 K in 9 ps and then to 100 K, and relaxed it. r²SCAN at 500 eV (PAW, Γ point, dipole correction) then relaxed it for up to 12 steps, towards 0.12 eV/Å. Atoms tagged 0 stayed where the potentials put them, and those tagged 2 moved as one body. The undoped stacks' and crystalline oxides' values were calculated beforehand in the DFT code, with the same PAW files. A threshold shift is the vacuum step of a blank, which is the same stack with a layer of HfO₂, less this stack's. In trials with Tc alone, no chain of bonds joined the silica to the hafnia in 8 of 11 cells. The shift of such a cell is that of two separate faces with the oxide between them, and not of a bonded gate stack.", "check_against_measurements": "This method missed its check: for six elements, differences between mean shifts were 0.32 V off, where 0.25 was allowed and predicting no change gives 0.44. That supports a large change's direction, and not its size. The other quantities are unchecked. No measured shift was compared for Nb. No measured shift was compared for Tc.", "limits": "There is no silicon channel, gate metal or fixed charge, and the layer was put at the interface by hand. The potentials have no explicit long-range electrostatics. PET-MAD's energies favour large dipoles more than r²SCAN's do, so it probably exaggerates differences between layers. The slab's free faces can set its gap. The melt's height is fixed by an assumed volume for each oxide, which the added thickness mostly repeats.", "note": "This is one small glass. Its step scatters from glass to glass by 0.6 to 1.2 V, depending on the layer, so only the mean of many is a prediction. A state's shares are as the DFT code divides it among the atoms, and another division would give other shares.", "zero_of_the_shifts": "The blank only adds HfO₂ to HfO₂, which should shift nothing, yet its vacuum step lies 0.26 ± 0.05 V from that of the stack with no layer, for an unknown cause. So the zero of these shifts is unsure by about that much, and those from the blank were mostly more negative than the measured ones.", "left_out_of_the_mean_because": "the gap was under 0.2 eV", "r2SCAN": {"vacuum_step_hafnia_less_silica_eV": 0.337, "slab_gap_eV": 0.004, "highest_filled_state_shares": {"O": 0.47, "Si": 0.01, "Hf": 0.01, "Tc": 0.5, "Nb": 0.02}, "lowest_empty_state_shares": {"O": 0.88, "Si": 0.0, "Hf": 0.06, "Tc": 0.06, "Nb": 0.0}, "threshold_shift_V": -1.253, "largest_force_left_eV_per_angstrom": 0.612, "dopants": {"Nb": {"effective_coordination_number": 4.15, "oxygen_bond_angstrom": 1.896, "share_of_its_oxygens_on_Si": 0.2, "share_of_its_oxygens_on_Hf": 0.3}, "Tc": {"effective_coordination_number": 3.95, "oxygen_bond_angstrom": 1.732, "share_of_its_oxygens_on_Si": 0.24, "share_of_its_oxygens_on_Hf": 0.16}}, "Si_O_Si_bridges": 44, "oxygens_on_one_Si": 8, "O_O_bonds": 0}, "structure_from_the_learned_potentials": {"cell_angstrom": [10.5, 10.5, 32.0], "elements": "O O O O O O O O O O Si O O Si O Si O Si Si Si O O Si O Si Si O O O O O O O O O Si Si Si Si O O O O Si Si Si Si O O O O O O Si O Si Si Si O Si Si O O O Si O O O O O O O O O Hf O O Hf O O O O Hf Hf O Hf Hf O O O O O O O Hf Hf Hf O O O Hf O O O O Hf O O O O O Hf Hf O O O O Hf O O O Hf Hf O O Hf Hf O O O Hf O Hf O O Hf Hf O Hf O Hf O O O O O Tc Tc O Nb O O O O O O Tc O Nb O Tc O O O O O O O Tc O O Tc O O O O O O", "tags": "1111110101100110011011001100011111101000000011001010110101000101010000002122121222221111211211111221122111122212122222112121221122222111112122111111111111111111111111111111111111", "positions_angstrom": [[2.129, 6.511, 12.331], [4.542, 5.87, 13.402], [8.679, 9.711, 10.338], [0.814, 0.361, 10.315], [9.901, 6.761, 12.692], [0.553, 4.513, 13.201], [4.453, 9.65, 6.812], [8.675, 3.383, 12.704], [8.537, 1.467, 6.363], [8.492, 7.102, 10.406], [3.557, 5.808, 12.052], [7.376, 3.233, 5.05], [0.946, 4.693, 7.052], [3.479, 2.68, 12.055], [5.896, 0.244, 10.733], [6.876, 3.673, 8.974], [5.668, 2.308, 6.575], [5.694, 0.922, 12.199], [1.304, 1.932, 10.276], [7.638, 4.477, 6.091], [7.469, 4.709, 10.042], [6.997, 2.118, 9.417], [7.037, 1.801, 5.836], [3.736, 7.984, 8.871], [10.103, 3.813, 12.076], [10.045, 10.161, 9.57], [4.227, 7.091, 6.464], [0.634, 2.072, 6.644], [2.06, 8.692, 6.946], [7.088, 1.262, 12.993], [3.256, 4.256, 11.798], [4.397, 6.475, 10.86], [4.7, 0.025, 13.094], [0.321, 2.564, 11.396], [8.136, 7.159, 14.668], [10.15, 5.696, 7.076], [8.975, 7.852, 13.45], [1.544, 3.213, 7.382], [5.978, 0.838, 9.223], [6.539, 0.26, 5.459], [0.088, 8.867, 8.778], [5.784, 6.479, 8.441], [7.687, 3.846, 7.589], [4.573, 2.698, 7.701], [7.755, 8.448, 10.834], [5.048, 7.321, 9.637], [0.469, 8.68, 7.196], [9.09, 5.178, 5.951], [6.221, 8.261, 10.29], [5.279, 3.87, 8.616], [5.953, 5.713, 15.91], [10.352, 9.984, 6.42], [2.79, 1.844, 10.878], [7.666, 2.601, 13.672], [9.738, 0.863, 8.551], [0.804, 6.12, 13.222], [5.798, 6.813, 6.834], [8.824, 5.613, 9.984], [4.536, 1.378, 8.657], [9.944, 0.983, 6.95], [3.575, 8.362, 7.282], [7.866, 8.508, 12.463], [6.461, 5.6, 6.005], [8.316, 9.49, 16.156], [6.073, 9.755, 6.675], [5.072, 2.412, 11.943], [9.519, 5.755, 8.569], [6.605, 8.215, 6.523], [3.15, 3.108, 7.041], [6.627, 10.364, 8.091], [1.504, 2.949, 8.969], [10.481, 7.232, 6.679], [4.606, 1.455, 25.132], [4.334, 0.338, 18.496], [1.104, 8.176, 26.522], [1.102, 9.43, 24.939], [3.15, 3.288, 21.846], [6.353, 5.591, 25.421], [6.395, 1.42, 16.831], [1.106, 6.704, 25.134], [6.352, 4.217, 26.892], [8.1, 9.432, 24.939], [9.854, 5.593, 25.422], [4.606, 2.924, 26.523], [4.062, 4.128, 19.289], [1.187, 4.249, 22.822], [2.938, 6.904, 21.112], [5.801, 8.438, 16.015], [8.104, 6.707, 25.132], [6.091, 3.255, 22.138], [2.686, 1.859, 19.76], [1.107, 4.179, 24.942], [9.703, 8.157, 22.743], [0.394, 2.971, 21.485], [1.067, 9.2, 22.796], [0.896, 7.727, 18.826], [9.423, 7.14, 20.876], [2.856, 1.777, 26.949], [2.854, 4.218, 26.9], [9.922, 5.118, 23.26], [6.513, 1.358, 21.673], [9.849, 1.778, 26.949], [2.856, 7.028, 26.95], [5.952, 8.241, 22.993], [4.699, 0.504, 21.303], [8.007, 4.252, 22.73], [6.461, 5.425, 23.358], [6.353, 9.468, 26.897], [8.104, 1.46, 25.123], [4.604, 6.707, 25.13], [2.759, 0.067, 23.379], [9.852, 0.342, 25.422], [4.708, 4.59, 22.743], [6.353, 7.026, 26.949], [9.854, 7.028, 26.948], [4.61, 9.431, 24.937], [4.601, 4.179, 24.941], [2.854, 0.342, 25.422], [1.391, 3.803, 18.89], [1.022, 7.737, 21.064], [1.103, 1.455, 25.139], [4.419, 9.458, 22.778], [4.606, 8.176, 26.521], [8.047, 0.006, 21.323], [2.854, 9.469, 26.891], [8.104, 2.926, 26.518], [9.794, 1.145, 21.393], [10.101, 0.234, 23.25], [8.104, 4.184, 24.936], [6.358, 1.775, 26.946], [8.103, 8.177, 26.523], [9.852, 4.22, 26.893], [6.356, 0.339, 25.421], [9.728, 8.545, 19.517], [6.468, 1.84, 19.582], [9.996, 3.991, 19.745], [7.758, 8.994, 22.733], [6.325, 0.232, 23.326], [1.104, 2.928, 26.526], [7.647, 7.729, 21.214], [2.855, 5.59, 25.426], [9.849, 9.469, 26.894], [2.818, 5.351, 23.348], [9.648, 0.963, 17.284], [0.69, 8.429, 16.705], [3.918, 3.997, 15.437], [2.709, 3.581, 20.064], [5.198, 4.793, 14.742], [3.716, 8.846, 20.753], [3.207, 0.384, 14.351], [1.227, 0.029, 21.127], [2.955, 2.121, 13.478], [9.338, 2.137, 19.692], [2.008, 9.554, 18.722], [2.906, 8.703, 14.727], [6.424, 3.612, 14.076], [9.662, 2.387, 16.43], [8.41, 2.346, 22.367], [2.891, 10.376, 20.045], [2.829, 8.064, 22.9], [1.155, 8.674, 15.088], [9.376, 3.684, 17.536], [6.898, 9.794, 18.508], [10.091, 8.894, 14.018], [0.694, 2.574, 15.793], [1.286, 10.478, 14.728], [4.578, 5.818, 21.299], [8.433, 2.288, 15.06], [7.438, 8.061, 16.169], [3.864, 0.874, 15.824], [7.762, 7.184, 17.558], [6.024, 0.715, 18.324], [1.7, 5.088, 20.988], [1.062, 6.766, 14.674], [10.279, 6.022, 19.165], [2.634, 6.87, 19.157], [9.902, 4.883, 10.906], [8.702, 4.981, 20.97]]}, "structure_after_r2SCAN": {"cell_angstrom": [10.5, 10.5, 32.0], "elements": "O O O O O O O O O O Si O O Si O Si O Si Si Si O O Si O Si Si O O O O O O O O O Si Si Si Si O O O O Si Si Si Si O O O O O O Si O Si Si Si O Si Si O O O Si O O O O O O O O O Hf O O Hf O O O O Hf Hf O Hf Hf O O O O O O O Hf Hf Hf O O O Hf O O O O Hf O O O O O Hf Hf O O O O Hf O O O Hf Hf O O Hf Hf O O O Hf O Hf O O Hf Hf O Hf O Hf O O O O O Tc Tc O Nb O O O O O O Tc O Nb O Tc O O O O O O O Tc O O Tc O O O O O O", "tags": "1111110101100110011011001100011111101000000011001010110101000101010000002122121222221111211211111221122111122212122222112121221122222111112122111111111111111111111111111111111111", "positions_angstrom": [[2.205, 6.667, 12.254], [4.481, 5.735, 13.367], [8.671, 9.72, 10.302], [0.736, 0.453, 10.387], [9.996, 7.124, 12.64], [0.597, 4.85, 13.251], [4.453, 9.65, 6.812], [8.843, 3.518, 12.794], [8.537, 1.467, 6.363], [8.41, 7.114, 10.403], [3.552, 5.818, 11.986], [7.376, 3.233, 5.05], [0.946, 4.693, 7.052], [3.533, 2.777, 11.982], [5.946, 0.302, 10.754], [6.876, 3.673, 8.974], [5.668, 2.308, 6.575], [5.787, 1.095, 12.176], [1.332, 1.995, 10.333], [7.638, 4.477, 6.091], [7.509, 4.68, 10.047], [7.006, 2.114, 9.374], [7.037, 1.801, 5.836], [3.736, 7.984, 8.871], [10.234, 4.013, 12.151], [10.048, 10.176, 9.58], [4.227, 7.091, 6.464], [0.634, 2.072, 6.644], [2.06, 8.692, 6.946], [7.196, 1.444, 12.932], [3.174, 4.309, 11.616], [4.476, 6.457, 10.847], [4.812, 0.257, 13.13], [0.499, 2.77, 11.487], [8.316, 7.551, 14.761], [10.15, 5.696, 7.076], [9.047, 8.176, 13.437], [1.544, 3.213, 7.382], [5.978, 0.838, 9.223], [6.539, 0.26, 5.459], [0.088, 8.867, 8.778], [5.784, 6.479, 8.441], [7.687, 3.846, 7.589], [4.573, 2.698, 7.701], [7.724, 8.49, 10.825], [5.056, 7.337, 9.63], [0.469, 8.68, 7.196], [9.09, 5.178, 5.951], [6.194, 8.328, 10.258], [5.279, 3.87, 8.616], [6.004, 6.018, 15.715], [10.352, 9.984, 6.42], [2.831, 1.816, 10.894], [7.805, 2.717, 13.713], [9.738, 0.863, 8.551], [0.88, 6.455, 13.202], [5.798, 6.813, 6.834], [8.826, 5.643, 9.995], [4.536, 1.378, 8.657], [9.944, 0.983, 6.95], [3.575, 8.362, 7.282], [7.837, 8.631, 12.447], [6.461, 5.6, 6.005], [8.538, 9.823, 16.41], [6.073, 9.755, 6.675], [5.136, 2.557, 11.818], [9.519, 5.755, 8.569], [6.605, 8.215, 6.523], [3.15, 3.108, 7.041], [6.627, 10.364, 8.091], [1.504, 2.949, 8.969], [10.481, 7.232, 6.679], [4.53, 2.7, 25.26], [4.243, 1.556, 18.613], [1.028, 9.422, 26.65], [1.025, 10.676, 25.067], [3.081, 4.541, 21.978], [6.277, 6.837, 25.55], [6.155, 2.877, 16.887], [1.03, 7.95, 25.262], [6.276, 5.462, 27.02], [8.024, 10.678, 25.067], [9.777, 6.839, 25.55], [4.53, 4.17, 26.652], [4.03, 5.221, 19.437], [1.119, 5.455, 23.011], [2.758, 8.092, 21.223], [5.998, 8.986, 15.858], [8.027, 7.953, 25.26], [5.984, 4.504, 22.269], [2.567, 3.006, 19.91], [1.031, 5.424, 25.07], [9.586, 9.393, 22.844], [0.368, 4.136, 21.701], [0.953, 10.428, 22.916], [0.736, 8.874, 18.89], [9.242, 8.371, 21.004], [2.779, 3.022, 27.078], [2.777, 5.463, 27.028], [9.855, 6.335, 23.41], [6.408, 2.62, 21.763], [9.773, 3.024, 27.077], [2.78, 8.274, 27.078], [5.988, 9.498, 23.08], [4.629, 1.714, 21.432], [7.92, 5.477, 22.899], [6.383, 6.685, 23.472], [6.277, 10.714, 27.025], [8.028, 2.705, 25.252], [4.528, 7.952, 25.258], [2.684, 1.327, 23.473], [9.775, 1.588, 25.551], [4.634, 5.874, 22.861], [6.276, 8.271, 27.077], [9.778, 8.273, 27.076], [4.534, 10.677, 25.065], [4.525, 5.425, 25.069], [2.777, 1.588, 25.55], [1.367, 5.029, 18.989], [0.826, 8.906, 21.166], [1.027, 2.7, 25.267], [4.285, 10.747, 22.87], [4.529, 9.422, 26.65], [7.969, 1.291, 21.368], [2.778, 10.715, 27.019], [8.028, 4.172, 26.646], [9.716, 2.391, 21.451], [9.929, 1.437, 23.344], [8.028, 5.43, 25.064], [6.282, 3.021, 27.075], [8.027, 9.422, 26.651], [9.776, 5.465, 27.021], [6.28, 1.585, 25.549], [9.499, 9.645, 19.546], [6.393, 3.036, 19.659], [10.069, 5.29, 20.066], [7.787, 10.413, 22.904], [6.278, 1.493, 23.437], [1.028, 4.173, 26.654], [7.424, 9.103, 21.412], [2.778, 6.835, 25.555], [9.773, 10.715, 27.022], [2.72, 6.619, 23.447], [9.989, 1.721, 17.512], [0.884, 8.956, 16.688], [4.108, 4.109, 15.615], [2.638, 4.735, 20.195], [5.286, 4.868, 14.76], [3.564, 10.063, 20.848], [3.345, 0.65, 14.392], [1.084, 1.187, 21.224], [3.108, 2.389, 13.485], [9.38, 3.485, 19.762], [1.816, 10.731, 18.745], [2.857, 9.121, 14.434], [6.564, 3.77, 14.07], [9.798, 2.905, 16.353], [8.318, 3.594, 22.421], [2.727, 11.527, 20.056], [2.712, 9.326, 22.984], [1.139, 9.149, 15.012], [9.312, 4.336, 17.096], [6.848, 11.12, 18.323], [10.075, 9.349, 13.925], [0.769, 3.175, 15.605], [1.336, 10.957, 14.803], [4.437, 7.083, 21.4], [8.544, 2.317, 15.093], [7.557, 8.479, 16.214], [4.075, 1.009, 15.872], [7.585, 7.554, 17.601], [5.907, 2.009, 18.33], [1.495, 6.257, 21.108], [1.119, 7.23, 14.592], [10.141, 7.184, 19.243], [2.479, 8.067, 19.273], [9.94, 5.032, 10.953], [8.628, 6.278, 21.168]]}, "run_times": ["melt and quench of 2 cells with the learned potential PET-MAD, 64 runs (178 atoms): 2,289 to 5,426 s each on 4 vCPUs (AMD EPYC, Intel Xeon).", "r²SCAN relaxation, 127 runs (178 atoms): 216 to 880 s each on 16 vCPUs (AMD EPYC, Intel Xeon).", "HSE06 single point, 4 runs (178 atoms): 954 to 1,669 s each on 16 vCPUs (AMD EPYC, Intel Xeon)."]}